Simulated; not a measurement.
{"material": "amorphous Al₈₁Nb₁₉ oxide", "family": "amorphous high-κ oxides", "design": {"base": "Al", "second": "Nb", "second_percent": 19, "third": null, "third_percent": 0, "fourth": null, "fourth_percent": 0, "nitrogen": 0}, "nominal_atomic_percent": {"Al": 30.11, "Nb": 7.06, "O": 62.83}, "method": "One cell of this glass, which learned potentials quenched from the melt and DFT then relaxed. One cell's values scatter about the glass's. Springs kept the hot anions from pairing. So fast a quench leaves more disorder than a real glass has, and the composition may really crystallise or unmix. VASP then calculated the cells in r²SCAN+rVV10 at one k-point, without spin. A cell counts as relaxed if no force is over 0.15 eV/Å. A learned potential proposes how the ions follow a strain or a field, and directions in which it slides are pinned. That can leave one cell's modulus a fifth too high. The moduli are Voigt's averages, an upper bound. Neighbours are counted within 1.32 times the cation's usual distance to its three nearest anions, and their means are over the cations. The mean bond length averages each kind of bond's median. The formation energy is from the elements' crystals and molecules, whose runs had their own cutoff and k-meshes, with no correction. The electrons' responses are plain r²SCAN's. The spectrum is of independent electrons on a finer mesh, with the empty bands raised by HSE06's shift. Tauc's line is fitted where α is 30,000 to 200,000 per cm, and no gap is given where it ends well below the cells' lowest transitions. The index is at 633 nm, from ε∞ in a finite field, with that spectrum's dispersion.", "check_against_measurements": {"summary": "Against measurements on dense films and bulk glasses of oxides and oxynitrides, this method's mean error, and its root-mean-square error in a change, were: density 1% low and 5% (45 cases); Young's modulus 18% low and 21% (29 cases); index 1% high and 3% (34 cases); dielectric constant κ 3% low and 37% (76 cases); Tauc gap 13% low and 23% (31 cases, and 1 with no value). Over amorphous materials of all sorts, they were 1% high and 2% for 50 bond lengths, and 1% high and 13% for 53 coordination numbers. No formation energy or thermal conductivity was compared.", "properties": {"density": {"bar": "met", "least_change_taken_as_resolved": "12%"}, "Young's modulus": {"bar": "missed, with an error in a change of 21% (23% among films), against a bar of 11% and 64% for predicting no change", "least_change_taken_as_resolved": "26%"}, "refractive index": {"bar": "missed, with an error in a change of 4.1% among films, against a bar of 3.5% and 19% for predicting no change", "least_change_taken_as_resolved": "7%"}, "dielectric constant κ": {"bar": "missed, with an error in a change of 37% (45% among films), against a bar of 15% and 90% for predicting no change", "least_change_taken_as_resolved": "57%"}, "Tauc gap": {"bar": "missed, with an error in a change of 23%, against a bar of 9% and 39% for predicting no change", "least_change_taken_as_resolved": "26%"}, "mean bond length": {"bar": "missed, with an error in a change of 2.7% among films, against a bar of 2% and 22% for predicting no change", "least_change_taken_as_resolved": "4%"}, "mean coordination number": {"bar": "missed, with an error in a change of 13% (15% among films), against a bar of 10% and 69% for predicting no change", "least_change_taken_as_resolved": "17%"}}}, "atoms_in_the_cell": {"Al": 31, "Nb": 7, "O": 64}, "density_g_per_cm3": 3.781, "youngs_modulus_gpa": 161.336, "mean_coordination": 4.974, "mean_bond_length_angstrom": 1.866, "formation_energy_ev_per_atom": -3.142, "static_dielectric_constant": 11.698, "refractive_index": 1.854, "tauc_gap_ev": 4.472, "bulk_modulus_gpa": 126.018, "shear_modulus_gpa": 62.698, "electronic_dielectric_constant": 3.34, "hse06_gap_between_levels_at_gamma_ev": 4.118, "failures": [], "structure_from_the_learned_potential": {"cubic_cell_side_angstrom": 10.336, "positions_angstrom": {"Al": [[2.447, 9.535, 3.795], [3.715, 5.794, 7.986], [1.989, 4.391, 5.877], [2.984, 2.13, 4.623], [6.262, 8.857, 10.112], [9.546, 4.967, 2.33], [5.882, 3.375, 5.186], [6.756, 5.468, 2.849], [3.645, 1.964, 10.332], [4.317, 2.981, 7.486], [3.911, 4.885, 3.183], [10.097, 1.402, 9.829], [0.085, 9.238, 1.538], [4.962, 0.268, 5.616], [0.582, 1.242, 4.431], [1.914, 4.253, 0.766], [7.576, 0.278, 8.02], [2.643, 7.651, 6.266], [8.165, 2.532, 3.226], [4.382, 6.256, 0.881], [4.96, 7.794, 4.016], [0.661, 2.153, 1.893], [8.663, 6.938, 0.753], [5.898, 4.313, 9.969], [7.632, 1.42, 0.571], [7.06, 5.254, 7.303], [10.087, 9.387, 5.942], [8.576, 3.855, 9.987], [5.512, 8.161, 7.039], [7.863, 1.108, 5.688], [8.203, 7.905, 8.188]], "Nb": [[2.497, 10.191, 8.102], [0.992, 6.95, 9.356], [5.464, 0.544, 2.313], [9.901, 5.983, 5.643], [7.797, 8.42, 3.681], [3.024, 8.891, 0.769], [10.201, 2.439, 7.169]], "O": [[1.602, 6.19, 5.782], [3.929, 9.233, 7.392], [6.384, 0.727, 6.676], [5.559, 0.958, 4.066], [5.551, 8.88, 5.415], [10.106, 5.427, 3.962], [3.451, 0.191, 9.985], [2.362, 6.958, 8.06], [9.388, 7.793, 5.264], [1.989, 2.531, 0.37], [6.914, 7.021, 7.327], [7.029, 2.986, 0.085], [1.382, 9.044, 6.791], [3.194, 8.117, 4.61], [6.4, 9.205, 8.386], [1.484, 2.359, 5.682], [7.381, 4.827, 8.953], [7.319, 1.355, 2.3], [7.445, 2.578, 4.833], [8.023, 9.946, 4.713], [8.335, 1.936, 7.308], [5.796, 4.113, 6.825], [1.326, 5.196, 9.748], [0.427, 0.501, 0.914], [9.811, 2.012, 3.329], [1.916, 1.611, 3.204], [4.508, 1.927, 1.548], [6.564, 6.803, 4.135], [4.653, 5.623, 9.437], [8.878, 9.095, 2.316], [3.264, 0.362, 4.973], [4.664, 3.021, 9.279], [1.711, 8.964, 9.555], [8.321, 5.133, 6.105], [3.253, 1.507, 7.802], [8.301, 6.633, 2.438], [2.659, 7.05, 0.509], [0.749, 9.808, 4.401], [2.899, 4.029, 4.358], [0.319, 4.244, 6.616], [4.311, 6.595, 2.806], [1.666, 8.863, 2.203], [8.782, 9.39, 7.346], [0.701, 4.029, 1.999], [9.847, 3.11, 8.915], [3.821, 9.738, 2.408], [9.769, 0.959, 5.801], [7.688, 7.813, 9.966], [4.338, 6.822, 6.691], [3.446, 4.688, 1.473], [5.527, 4.338, 3.747], [10.222, 7.766, 0.509], [3.109, 4.295, 7.263], [6.149, 8.892, 2.862], [4.842, 8.071, 0.42], [8.03, 4.179, 2.772], [4.47, 2.383, 5.722], [6.327, 0.089, 0.51], [8.466, 0.604, 9.553], [9.308, 2.441, 0.806], [9.779, 6.957, 8.199], [6.02, 5.403, 1.171], [9.173, 5.267, 0.554], [0.706, 1.031, 8.29]]}}, "structure_relaxed_by_dft": {"cubic_cell_side_angstrom": 10.331, "positions_angstrom": {"Al": [[2.444, 9.523, 3.797], [3.716, 5.781, 7.977], [1.992, 4.391, 5.874], [2.984, 2.126, 4.62], [6.253, 8.857, 10.097], [9.552, 4.969, 2.326], [5.881, 3.373, 5.187], [6.758, 5.47, 2.847], [3.649, 1.96, 10.322], [4.318, 2.963, 7.488], [3.914, 4.885, 3.182], [10.097, 1.397, 9.823], [0.077, 9.23, 1.531], [4.971, 0.304, 5.589], [0.584, 1.244, 4.426], [1.92, 4.245, 0.771], [7.561, 0.28, 8.02], [2.647, 7.657, 6.283], [8.159, 2.537, 3.231], [4.381, 6.254, 0.879], [4.948, 7.8, 4.019], [0.66, 2.153, 1.89], [8.646, 6.939, 0.748], [5.901, 4.315, 9.965], [7.632, 1.422, 0.563], [7.056, 5.257, 7.296], [10.079, 9.384, 5.934], [8.578, 3.859, 9.979], [5.493, 8.153, 7.033], [7.865, 1.11, 5.692], [8.209, 7.897, 8.17]], "Nb": [[2.489, 10.162, 8.11], [0.985, 6.925, 9.353], [5.468, 0.539, 2.309], [9.903, 5.988, 5.636], [7.797, 8.41, 3.694], [3.022, 8.882, 0.782], [10.207, 2.433, 7.165]], "O": [[1.601, 6.192, 5.79], [3.882, 9.142, 7.422], [6.372, 0.743, 6.67], [5.561, 1.004, 4.052], [5.527, 8.896, 5.419], [10.107, 5.454, 3.945], [3.446, 0.183, 9.995], [2.361, 6.94, 8.061], [9.374, 7.802, 5.257], [1.989, 2.525, 0.364], [6.905, 7.027, 7.321], [7.034, 2.987, 0.078], [1.365, 9.04, 6.791], [3.184, 8.109, 4.615], [6.371, 9.215, 8.373], [1.49, 2.346, 5.685], [7.387, 4.836, 8.946], [7.322, 1.362, 2.292], [7.446, 2.587, 4.84], [8.003, 9.955, 4.711], [8.339, 1.921, 7.312], [5.797, 4.103, 6.827], [1.329, 5.174, 9.743], [0.432, 0.498, 0.915], [9.804, 2.015, 3.329], [1.916, 1.613, 3.201], [4.513, 1.922, 1.539], [6.566, 6.812, 4.139], [4.648, 5.625, 9.434], [8.872, 9.096, 2.322], [3.268, 0.356, 4.972], [4.669, 3.019, 9.278], [1.706, 8.938, 9.559], [8.313, 5.15, 6.092], [3.284, 1.472, 7.799], [8.28, 6.639, 2.433], [2.649, 7.04, 0.523], [0.748, 9.806, 4.396], [2.9, 4.027, 4.356], [0.315, 4.244, 6.589], [4.313, 6.595, 2.807], [1.655, 8.844, 2.203], [8.769, 9.389, 7.334], [0.704, 4.023, 1.999], [9.841, 3.118, 8.892], [3.817, 9.73, 2.422], [9.769, 0.961, 5.797], [7.682, 7.815, 9.945], [4.341, 6.79, 6.668], [3.45, 4.687, 1.474], [5.529, 4.343, 3.752], [10.207, 7.761, 0.504], [3.106, 4.277, 7.267], [6.136, 8.899, 2.873], [4.84, 8.071, 0.432], [8.036, 4.183, 2.771], [4.467, 2.381, 5.721], [6.322, 0.096, 0.501], [8.47, 0.597, 9.548], [9.319, 2.446, 0.793], [9.772, 6.944, 8.177], [6.022, 5.406, 1.168], [9.174, 5.273, 0.552], [0.716, 1.029, 8.292]]}}, "run_times": ["melt and quench on the learned potential PET-MAD-S 1.6 (with VASP's single points, to correct its pressure), 6 runs (97 to 102 atoms): 5,188 to 11,031 s each on 4 vCPUs (AMD EPYC).", "r²SCAN+rVV10 relaxation in VASP, 6 runs (97 to 102 atoms): 306 to 695 s each on 16 vCPUs (AMD EPYC, Intel Xeon).", "r²SCAN response to a field in VASP, 4 runs (97 to 102 atoms): 1,203 to 1,740 s each on 16 vCPUs (AMD EPYC, Intel Xeon).", "r²SCAN+rVV10 force constants in VASP, 4 runs (97 to 102 atoms): 361 to 715 s each on 16 vCPUs (AMD EPYC, Intel Xeon).", "r²SCAN+rVV10 elastic constants in VASP, 6 runs (97 to 102 atoms): 620 to 3,235 s each on 16 vCPUs (AMD EPYC, Intel Xeon).", "HSE06 levels in VASP, 4 runs (97 to 102 atoms): 117 to 193 s each on 16 vCPUs (AMD EPYC).", "r²SCAN optical spectrum in VASP, 4 runs (97 to 102 atoms): 390 to 905 s each on 16 vCPUs (AMD EPYC, Intel Xeon)."]}